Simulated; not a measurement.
{"formula": "CrB", "space_group": "Cmcm", "property": "altermagnetism and spin splitting", "method": {"name": "r²SCAN", "program": "dft", "known_error": "Its classing of a given order agreed with a second analysis for all 137 antiferromagnets in our tests, so it is as sure as the calculated order and structure."}, "notes": ["In the calculated order, spins are opposed in half of the Cr–Cr pairs at 2.63 Å and in half at 2.70 Å. The real crystal's pattern can be another.", "The remaining notes are on the crystal's structure and ground state.", "A real form can lie above another if it is made at high pressure or temperature. DFT can also misrank two forms, as r²SCAN puts rutile above anatase, and hcp Co above bcc.", "r²SCAN puts the magnetic metals Cr, Fe and Co too low in energy beside many of their compounds, so one that has been made can seem unstable, most of all where that element is among its competing phases."], "caution": "The crystal's structure or ground state is in some doubt; see the notes after the results.", "structure": {"cell": {"a": 2.905, "b": 7.815, "c": 2.912}, "sites": [["Cr", "4c", 0, 0.1453, 0.25], ["B", "4c", 0, 0.4351, 0.25]], "relaxed_in": "r²SCAN", "starting_structure": "a measured one from the Crystallography Open Database"}, "values": {"is_altermagnet": false, "largest_spin_moment_within_a_sphere_μB": 0.59}, "ground_state": {"method": "r²SCAN", "program": "dft", "energy_above_hull_meV_per_atom": 7, "magnetic_order": "antiferromagnetic"}, "notes_on_the_results": {"notes": ["It isn't an altermagnet, since a translation takes one spin's atoms to the other's, which makes the two spins' bands the same at every k-point. None of the orders that were searched is one.", "The remaining notes are on the crystal's structure and ground state.", "The crystal lies 7 meV per atom above another structure of this formula, one from the Materials Project in space group I4_1/amd.", "DFT often gives a metal weak moments that the real one lacks, so this one's may not be real."]}}